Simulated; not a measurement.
{"formula": "ZnSe2O5", "space_group": "Pbcn", "property": "shifts of the vibrations at Γ with pressure", "method": {"name": "harmonic modes at Γ, from force constants by perturbation theory in r²SCAN, in cells with 2% less and more volume, with the shape and atoms relaxed", "program": "The DFT code, with our own scripts for the modes and their slopes", "known_error": "In our tests on 14 insulators without moments, half of 62 measured slopes, all under 10 cm⁻¹ per GPa, were met within 0.4, and nine in ten within 1.1."}, "notes": ["A Grüneisen parameter is −d ln ν/d ln V, and a slope is that times the frequency over the bulk modulus, both at zero pressure and 0 K.", "In our tests, two codes' Grüneisen parameters differed by up to 0.15 for lines above 170 cm⁻¹, and mostly by up to 0.4 for those from 90 to 150, and none under 90 was compared. For a line near 90 cm⁻¹ that pressure softens fast, they were −5.9 and −4.4.", "Polar modes are taken at their transverse frequencies.", "The remaining notes are on the crystal's structure and ground state.", "The gap in r²SCAN is typically 20 to 30% too narrow, by our tests."], "values": {"highest_mode_slope_cm-1_per_GPa": 3.0, "highest_mode_gruneisen_parameter": 0.23, "least_gruneisen_parameter_of_modes_from_50_cm-1": -2.1, "modes": [{"frequency_cm-1": 51, "symmetry": "B1g", "allowed_in": "Raman", "gruneisen_parameter": -2.1, "slope_cm-1_per_GPa": -1.6, "kinetic_energy_and_motion": "Se 60%, O 28%; shifts Se₂O₅ groups"}, {"frequency_cm-1": 58, "symmetry": "B1u", "allowed_in": "infrared", "gruneisen_parameter": -1.6, "slope_cm-1_per_GPa": -1.4, "kinetic_energy_and_motion": "O 54%, Se 28%, Zn 18%"}, {"frequency_cm-1": 66, "symmetry": "B3g", "allowed_in": "Raman", "gruneisen_parameter": -0.7, "slope_cm-1_per_GPa": -0.6, "kinetic_energy_and_motion": "Se 63%, O 20%, Zn 17%"}, {"frequency_cm-1": 70, "symmetry": "B3u", "allowed_in": "infrared", "gruneisen_parameter": 0.7, "slope_cm-1_per_GPa": 0.7, "kinetic_energy_and_motion": "Se 55%, Zn 25%, O 20%"}, {"frequency_cm-1": 91, "symmetry": "B3g", "allowed_in": "Raman", "gruneisen_parameter": 0.2, "slope_cm-1_per_GPa": 0.3, "kinetic_energy_and_motion": "Se 52%, O 28%, Zn 20%; shifts Se₂O₅ groups"}, {"frequency_cm-1": 91, "symmetry": "B1u", "allowed_in": "infrared", "gruneisen_parameter": 0.7, "slope_cm-1_per_GPa": 1.0, "kinetic_energy_and_motion": "O 43%, Zn 43%"}, {"frequency_cm-1": 92, "symmetry": "B3u", "allowed_in": "infrared", "gruneisen_parameter": 0.3, "slope_cm-1_per_GPa": 0.4, "kinetic_energy_and_motion": "Se 44%, Zn 31%, O 25%"}, {"frequency_cm-1": 98, "symmetry": "Ag", "allowed_in": "Raman", "gruneisen_parameter": 0.6, "slope_cm-1_per_GPa": 0.9, "kinetic_energy_and_motion": "O 36%, Se 32%, Zn 32%"}, {"frequency_cm-1": 109, "symmetry": "B3g", "allowed_in": "Raman", "gruneisen_parameter": 1.9, "slope_cm-1_per_GPa": 3.0, "kinetic_energy_and_motion": "Se 40%, O 37%, Zn 23%"}, {"frequency_cm-1": 110, "symmetry": "B1g", "allowed_in": "Raman", "gruneisen_parameter": 1.6, "slope_cm-1_per_GPa": 2.6, "kinetic_energy_and_motion": "O 55%, Zn 31%"}, {"frequency_cm-1": 114, "symmetry": "Au", "allowed_in": "neither Raman nor infrared", "gruneisen_parameter": 0.9, "slope_cm-1_per_GPa": 1.5, "kinetic_energy_and_motion": "Se 68%, O 24%"}, {"frequency_cm-1": 116, "symmetry": "B2g", "allowed_in": "Raman", "gruneisen_parameter": 1.3, "slope_cm-1_per_GPa": 2.2, "kinetic_energy_and_motion": "Se 48%, Zn 34%, O 17%"}, {"frequency_cm-1": 119, "symmetry": "Ag", "allowed_in": "Raman", "gruneisen_parameter": 1.5, "slope_cm-1_per_GPa": 2.6, "kinetic_energy_and_motion": "Se 58%, O 38%; turns Se₂O₅ groups"}, {"frequency_cm-1": 122, "symmetry": "B1g", "allowed_in": "Raman", "gruneisen_parameter": 1.2, "slope_cm-1_per_GPa": 2.2, "kinetic_energy_and_motion": "O 49%, Se 30%, Zn 21%"}, {"frequency_cm-1": 127, "symmetry": "Au", "allowed_in": "neither Raman nor infrared", "gruneisen_parameter": 0.8, "slope_cm-1_per_GPa": 1.4, "kinetic_energy_and_motion": "Se 49%, O 48%"}, {"frequency_cm-1": 131, "symmetry": "B2u", "allowed_in": "infrared", "gruneisen_parameter": 0.3, "slope_cm-1_per_GPa": 0.5, "kinetic_energy_and_motion": "Zn 42%, Se 38%, O 19%"}, {"frequency_cm-1": 132, "symmetry": "B1u", "allowed_in": "infrared", "gruneisen_parameter": 0.8, "slope_cm-1_per_GPa": 1.6, "kinetic_energy_and_motion": "Se 49%, O 36%; turns Se₂O₅ groups"}, {"frequency_cm-1": 137, "symmetry": "B2g", "allowed_in": "Raman", "gruneisen_parameter": 0.5, "slope_cm-1_per_GPa": 0.9, "kinetic_energy_and_motion": "Se 53%, O 34%"}, {"frequency_cm-1": 142, "symmetry": "B1g", "allowed_in": "Raman", "gruneisen_parameter": -0.4, "slope_cm-1_per_GPa": -0.8, "kinetic_energy_and_motion": "O 39%, Se 31%, Zn 30%"}, {"frequency_cm-1": 144, "symmetry": "B3u", "allowed_in": "infrared", "gruneisen_parameter": 1.2, "slope_cm-1_per_GPa": 2.5, "kinetic_energy_and_motion": "Zn 42%, Se 39%, O 18%"}, {"frequency_cm-1": 148, "symmetry": "Ag", "allowed_in": "Raman", "gruneisen_parameter": 0.6, "slope_cm-1_per_GPa": 1.2, "kinetic_energy_and_motion": "Zn 50%, O 34%, Se 16%"}, {"frequency_cm-1": 152, "symmetry": "B1u", "allowed_in": "infrared", "gruneisen_parameter": 0.2, "slope_cm-1_per_GPa": 0.4, "kinetic_energy_and_motion": "Se 51%, O 43%; turns Se₂O₅ groups"}, {"frequency_cm-1": 156, "symmetry": "B3g", "allowed_in": "Raman", "gruneisen_parameter": 1.3, "slope_cm-1_per_GPa": 3.0, "kinetic_energy_and_motion": "O 60%, Se 32%; bends Se₂O₅ groups"}, {"frequency_cm-1": 160, "symmetry": "B1g", "allowed_in": "Raman", "gruneisen_parameter": 1.2, "slope_cm-1_per_GPa": 2.8, "kinetic_energy_and_motion": "Se 59%, O 25%, Zn 16%"}, {"frequency_cm-1": 161, "symmetry": "B3g", "allowed_in": "Raman", "gruneisen_parameter": 1.0, "slope_cm-1_per_GPa": 2.4, "kinetic_energy_and_motion": "O 37%, Zn 35%, Se 28%"}, {"frequency_cm-1": 163, "symmetry": "Au", "allowed_in": "neither Raman nor infrared", "gruneisen_parameter": 0.9, "slope_cm-1_per_GPa": 2.2, "kinetic_energy_and_motion": "Zn 70%, O 17%"}, {"frequency_cm-1": 165, "symmetry": "B3u", "allowed_in": "infrared", "gruneisen_parameter": 1.1, "slope_cm-1_per_GPa": 2.7, "kinetic_energy_and_motion": "O 81%"}, {"frequency_cm-1": 166, "symmetry": "B2u", "allowed_in": "infrared", "gruneisen_parameter": 1.5, "slope_cm-1_per_GPa": 3.6, "kinetic_energy_and_motion": "O 47%, Se 41%"}, {"frequency_cm-1": 170, "symmetry": "B2g", "allowed_in": "Raman", "gruneisen_parameter": 1.43, "slope_cm-1_per_GPa": 3.5, "kinetic_energy_and_motion": "Zn 41%, Se 37%, O 22%"}, {"frequency_cm-1": 178, "symmetry": "B1u", "allowed_in": "infrared", "gruneisen_parameter": 2.36, "slope_cm-1_per_GPa": 6.1, "kinetic_energy_and_motion": "O 46%, Zn 44%"}, {"frequency_cm-1": 180, "symmetry": "B2u", "allowed_in": "infrared", "gruneisen_parameter": 0.12, "slope_cm-1_per_GPa": 0.3, "kinetic_energy_and_motion": "O 65%, Se 33%; bends Se₂O₅ groups"}, {"frequency_cm-1": 180, "symmetry": "B2g", "allowed_in": "Raman", "gruneisen_parameter": 0.07, "slope_cm-1_per_GPa": 0.2, "kinetic_energy_and_motion": "O 80%, Se 19%; bends Se₂O₅ groups"}, {"frequency_cm-1": 183, "symmetry": "B1g", "allowed_in": "Raman", "gruneisen_parameter": 0.89, "slope_cm-1_per_GPa": 2.4, "kinetic_energy_and_motion": "O 60%, Zn 28%"}, {"frequency_cm-1": 189, "symmetry": "Au", "allowed_in": "neither Raman nor infrared", "gruneisen_parameter": 0.88, "slope_cm-1_per_GPa": 2.4, "kinetic_energy_and_motion": "Se 47%, O 42%; bends Se₂O₅ groups"}, {"frequency_cm-1": 192, "symmetry": "B3g", "allowed_in": "Raman", "gruneisen_parameter": 0.62, "slope_cm-1_per_GPa": 1.7, "kinetic_energy_and_motion": "O 76%; turns Se₂O₅ groups"}, {"frequency_cm-1": 195, "symmetry": "Ag", "allowed_in": "Raman", "gruneisen_parameter": 1.0, "slope_cm-1_per_GPa": 2.8, "kinetic_energy_and_motion": "Se 49%, O 39%"}, {"frequency_cm-1": 200, "symmetry": "B3u", "allowed_in": "infrared", "gruneisen_parameter": 1.1, "slope_cm-1_per_GPa": 3.2, "kinetic_energy_and_motion": "O 43%, Zn 30%, Se 26%"}, {"frequency_cm-1": 210, "symmetry": "B1u", "allowed_in": "infrared", "gruneisen_parameter": 1.4, "slope_cm-1_per_GPa": 4.3, "kinetic_energy_and_motion": "O 40%, Zn 40%, Se 20%"}, {"frequency_cm-1": 211, "symmetry": "B3g", "allowed_in": "Raman", "gruneisen_parameter": 2.11, "slope_cm-1_per_GPa": 6.4, "kinetic_energy_and_motion": "Zn 73%, O 23%"}, {"frequency_cm-1": 212, "symmetry": "B3u", "allowed_in": "infrared", "gruneisen_parameter": 1.36, "slope_cm-1_per_GPa": 4.2, "kinetic_energy_and_motion": "O 69%, Zn 24%; turns Se₂O₅ groups"}, {"frequency_cm-1": 217, "symmetry": "B2g", "allowed_in": "Raman", "gruneisen_parameter": 0.2, "slope_cm-1_per_GPa": 0.6, "kinetic_energy_and_motion": "O 59%, Se 33%; bends Se₂O₅ groups"}, {"frequency_cm-1": 222, "symmetry": "B2u", "allowed_in": "infrared", "gruneisen_parameter": 0.82, "slope_cm-1_per_GPa": 2.6, "kinetic_energy_and_motion": "O 46%, Se 32%, Zn 22%; bends Se₂O₅ groups"}, {"frequency_cm-1": 235, "symmetry": "B1g", "allowed_in": "Raman", "gruneisen_parameter": 2.38, "slope_cm-1_per_GPa": 8.1, "kinetic_energy_and_motion": "Zn 55%, Se 29%, O 17%; stretches Zn–O"}, {"frequency_cm-1": 236, "symmetry": "Ag", "allowed_in": "Raman", "gruneisen_parameter": 0.63, "slope_cm-1_per_GPa": 2.1, "kinetic_energy_and_motion": "O 59%, Se 39%; bends Se₂O₅ groups"}, {"frequency_cm-1": 246, "symmetry": "Au", "allowed_in": "neither Raman nor infrared", "gruneisen_parameter": 0.36, "slope_cm-1_per_GPa": 1.3, "kinetic_energy_and_motion": "O 85%; bends Se₂O₅ groups"}, {"frequency_cm-1": 272, "symmetry": "B1u", "allowed_in": "infrared", "gruneisen_parameter": 0.76, "slope_cm-1_per_GPa": 3.0, "kinetic_energy_and_motion": "O 87%; bends Se₂O₅ groups"}, {"frequency_cm-1": 273, "symmetry": "B1g", "allowed_in": "Raman", "gruneisen_parameter": 0.79, "slope_cm-1_per_GPa": 3.1, "kinetic_energy_and_motion": "O 89%; bends Se₂O₅ groups"}, {"frequency_cm-1": 281, "symmetry": "B3u", "allowed_in": "infrared", "gruneisen_parameter": 1.64, "slope_cm-1_per_GPa": 6.7, "kinetic_energy_and_motion": "O 83%; bends Se₂O₅ groups"}, {"frequency_cm-1": 289, "symmetry": "B3g", "allowed_in": "Raman", "gruneisen_parameter": 1.45, "slope_cm-1_per_GPa": 6.1, "kinetic_energy_and_motion": "O 85%; bends Se₂O₅ groups"}, {"frequency_cm-1": 303, "symmetry": "Ag", "allowed_in": "Raman", "gruneisen_parameter": 0.88, "slope_cm-1_per_GPa": 3.9, "kinetic_energy_and_motion": "O 72%, Se 28%; bends Se₂O₅ groups"}, {"frequency_cm-1": 313, "symmetry": "B2g", "allowed_in": "Raman", "gruneisen_parameter": 1.1, "slope_cm-1_per_GPa": 5.0, "kinetic_energy_and_motion": "O 59%, Se 39%; bends Se₂O₅ groups"}, {"frequency_cm-1": 318, "symmetry": "Au", "allowed_in": "neither Raman nor infrared", "gruneisen_parameter": 0.68, "slope_cm-1_per_GPa": 3.1, "kinetic_energy_and_motion": "O 59%, Se 40%; bends Se₂O₅ groups"}, {"frequency_cm-1": 341, "symmetry": "B2u", "allowed_in": "infrared", "gruneisen_parameter": 0.69, "slope_cm-1_per_GPa": 3.4, "kinetic_energy_and_motion": "O 63%, Se 37%; bends Se₂O₅ groups"}, {"frequency_cm-1": 358, "symmetry": "Ag", "allowed_in": "Raman", "gruneisen_parameter": 0.51, "slope_cm-1_per_GPa": 2.6, "kinetic_energy_and_motion": "O 81%, Se 19%; bends Se₂O₅ groups"}, {"frequency_cm-1": 363, "symmetry": "B3u", "allowed_in": "infrared", "gruneisen_parameter": 0.58, "slope_cm-1_per_GPa": 3.1, "kinetic_energy_and_motion": "O 83%, Se 16%; bends Se₂O₅ groups"}, {"frequency_cm-1": 372, "symmetry": "B3g", "allowed_in": "Raman", "gruneisen_parameter": 0.6, "slope_cm-1_per_GPa": 3.2, "kinetic_energy_and_motion": "O 79%, Se 17%; bends Se₂O₅ groups"}, {"frequency_cm-1": 374, "symmetry": "Au", "allowed_in": "neither Raman nor infrared", "gruneisen_parameter": 0.55, "slope_cm-1_per_GPa": 3.0, "kinetic_energy_and_motion": "O 85%; bends Se₂O₅ groups"}, {"frequency_cm-1": 380, "symmetry": "B1g", "allowed_in": "Raman", "gruneisen_parameter": 0.92, "slope_cm-1_per_GPa": 5.1, "kinetic_energy_and_motion": "O 91%; bends Se₂O₅ groups"}, {"frequency_cm-1": 390, "symmetry": "B1u", "allowed_in": "infrared", "gruneisen_parameter": 1.31, "slope_cm-1_per_GPa": 7.4, "kinetic_energy_and_motion": "O 87%; bends Se₂O₅ groups"}, {"frequency_cm-1": 409, "symmetry": "B2g", "allowed_in": "Raman", "gruneisen_parameter": 0.88, "slope_cm-1_per_GPa": 5.2, "kinetic_energy_and_motion": "O 88%; bends Se₂O₅ groups"}, {"frequency_cm-1": 418, "symmetry": "B1u", "allowed_in": "infrared", "gruneisen_parameter": 0.85, "slope_cm-1_per_GPa": 5.1, "kinetic_energy_and_motion": "O 82%, Se 16%; bends Se₂O₅ groups"}, {"frequency_cm-1": 425, "symmetry": "B3u", "allowed_in": "infrared", "gruneisen_parameter": 0.97, "slope_cm-1_per_GPa": 6.0, "kinetic_energy_and_motion": "O 89%; bends Se₂O₅ groups"}, {"frequency_cm-1": 430, "symmetry": "B2u", "allowed_in": "infrared", "gruneisen_parameter": 0.61, "slope_cm-1_per_GPa": 3.8, "kinetic_energy_and_motion": "O 92%; bends Se₂O₅ groups"}, {"frequency_cm-1": 435, "symmetry": "Ag", "allowed_in": "Raman", "gruneisen_parameter": 0.59, "slope_cm-1_per_GPa": 3.7, "kinetic_energy_and_motion": "O 85%; bends Se₂O₅ groups"}, {"frequency_cm-1": 438, "symmetry": "B2g", "allowed_in": "Raman", "gruneisen_parameter": 0.45, "slope_cm-1_per_GPa": 2.9, "kinetic_energy_and_motion": "O 86%; bends Se₂O₅ groups"}, {"frequency_cm-1": 440, "symmetry": "B2u", "allowed_in": "infrared", "gruneisen_parameter": 0.83, "slope_cm-1_per_GPa": 5.3, "kinetic_energy_and_motion": "O 92%; bends Se₂O₅ groups"}, {"frequency_cm-1": 445, "symmetry": "B3g", "allowed_in": "Raman", "gruneisen_parameter": 0.85, "slope_cm-1_per_GPa": 5.5, "kinetic_energy_and_motion": "O 89%; bends Se₂O₅ groups"}, {"frequency_cm-1": 447, "symmetry": "B1g", "allowed_in": "Raman", "gruneisen_parameter": 1.03, "slope_cm-1_per_GPa": 6.7, "kinetic_energy_and_motion": "O 86%; bends Se₂O₅ groups"}, {"frequency_cm-1": 448, "symmetry": "Au", "allowed_in": "neither Raman nor infrared", "gruneisen_parameter": 0.71, "slope_cm-1_per_GPa": 4.6, "kinetic_energy_and_motion": "O 86%; bends Se₂O₅ groups"}, {"frequency_cm-1": 495, "symmetry": "B3u", "allowed_in": "infrared", "gruneisen_parameter": 1.31, "slope_cm-1_per_GPa": 9.4, "kinetic_energy_and_motion": "O 92%; stretches Se–O antisymmetrically"}, {"frequency_cm-1": 500, "symmetry": "Ag", "allowed_in": "Raman", "gruneisen_parameter": 0.31, "slope_cm-1_per_GPa": 2.3, "kinetic_energy_and_motion": "O 85%, Se 15%; stretches Se–O symmetrically"}, {"frequency_cm-1": 501, "symmetry": "B2g", "allowed_in": "Raman", "gruneisen_parameter": 0.33, "slope_cm-1_per_GPa": 2.4, "kinetic_energy_and_motion": "O 83%, Se 17%; stretches Se–O symmetrically"}, {"frequency_cm-1": 505, "symmetry": "B2u", "allowed_in": "infrared", "gruneisen_parameter": 0.41, "slope_cm-1_per_GPa": 3.0, "kinetic_energy_and_motion": "O 83%, Se 17%; stretches Se–O symmetrically"}, {"frequency_cm-1": 516, "symmetry": "B3g", "allowed_in": "Raman", "gruneisen_parameter": 1.18, "slope_cm-1_per_GPa": 8.8, "kinetic_energy_and_motion": "O 94%; stretches Se–O antisymmetrically"}, {"frequency_cm-1": 519, "symmetry": "Au", "allowed_in": "neither Raman nor infrared", "gruneisen_parameter": 0.48, "slope_cm-1_per_GPa": 3.6, "kinetic_energy_and_motion": "O 85%; stretches Se–O symmetrically"}, {"frequency_cm-1": 542, "symmetry": "B1g", "allowed_in": "Raman", "gruneisen_parameter": 1.05, "slope_cm-1_per_GPa": 8.2, "kinetic_energy_and_motion": "O 89%; stretches Se–O antisymmetrically"}, {"frequency_cm-1": 552, "symmetry": "B1u", "allowed_in": "infrared", "gruneisen_parameter": 0.94, "slope_cm-1_per_GPa": 7.5, "kinetic_energy_and_motion": "O 85%; stretches Se–O antisymmetrically"}, {"frequency_cm-1": 703, "symmetry": "B2u", "allowed_in": "infrared", "gruneisen_parameter": 0.49, "slope_cm-1_per_GPa": 5.0, "kinetic_energy_and_motion": "O 79%, Se 21%; stretches Se–O antisymmetrically"}, {"frequency_cm-1": 708, "symmetry": "B1u", "allowed_in": "infrared", "gruneisen_parameter": 0.56, "slope_cm-1_per_GPa": 5.7, "kinetic_energy_and_motion": "O 81%, Se 19%; stretches Se–O antisymmetrically"}, {"frequency_cm-1": 715, "symmetry": "B3u", "allowed_in": "infrared", "gruneisen_parameter": 0.58, "slope_cm-1_per_GPa": 6.0, "kinetic_energy_and_motion": "O 81%, Se 19%; stretches Se–O antisymmetrically"}, {"frequency_cm-1": 731, "symmetry": "B3g", "allowed_in": "Raman", "gruneisen_parameter": 0.55, "slope_cm-1_per_GPa": 5.8, "kinetic_energy_and_motion": "O 83%, Se 17%; stretches Se–O antisymmetrically"}, {"frequency_cm-1": 753, "symmetry": "Au", "allowed_in": "neither Raman nor infrared", "gruneisen_parameter": 0.51, "slope_cm-1_per_GPa": 5.6, "kinetic_energy_and_motion": "O 82%, Se 18%; stretches Se–O"}, {"frequency_cm-1": 762, "symmetry": "Ag", "allowed_in": "Raman", "gruneisen_parameter": 0.37, "slope_cm-1_per_GPa": 4.1, "kinetic_energy_and_motion": "O 82%, Se 18%; stretches Se–O antisymmetrically"}, {"frequency_cm-1": 774, "symmetry": "B1g", "allowed_in": "Raman", "gruneisen_parameter": 0.46, "slope_cm-1_per_GPa": 5.2, "kinetic_energy_and_motion": "O 84%, Se 16%; stretches Se–O antisymmetrically"}, {"frequency_cm-1": 806, "symmetry": "Au", "allowed_in": "neither Raman nor infrared", "gruneisen_parameter": 0.18, "slope_cm-1_per_GPa": 2.1, "kinetic_energy_and_motion": "O 87%; stretches Se–O"}, {"frequency_cm-1": 807, "symmetry": "B1u", "allowed_in": "infrared", "gruneisen_parameter": 0.28, "slope_cm-1_per_GPa": 3.2, "kinetic_energy_and_motion": "O 88%; stretches Se–O symmetrically"}, {"frequency_cm-1": 809, "symmetry": "B1g", "allowed_in": "Raman", "gruneisen_parameter": 0.34, "slope_cm-1_per_GPa": 4.0, "kinetic_energy_and_motion": "O 89%; stretches Se–O symmetrically"}, {"frequency_cm-1": 831, "symmetry": "B3u", "allowed_in": "infrared", "gruneisen_parameter": 0.27, "slope_cm-1_per_GPa": 3.3, "kinetic_energy_and_motion": "O 88%; stretches Se–O"}, {"frequency_cm-1": 832, "symmetry": "B2g", "allowed_in": "Raman", "gruneisen_parameter": 0.57, "slope_cm-1_per_GPa": 6.8, "kinetic_energy_and_motion": "O 88%; stretches Se–O"}, {"frequency_cm-1": 843, "symmetry": "Ag", "allowed_in": "Raman", "gruneisen_parameter": 0.4, "slope_cm-1_per_GPa": 4.8, "kinetic_energy_and_motion": "O 89%; stretches Se–O symmetrically"}, {"frequency_cm-1": 843, "symmetry": "B3g", "allowed_in": "Raman", "gruneisen_parameter": 0.36, "slope_cm-1_per_GPa": 4.4, "kinetic_energy_and_motion": "O 90%; stretches Se–O"}, {"frequency_cm-1": 853, "symmetry": "B2u", "allowed_in": "infrared", "gruneisen_parameter": 0.28, "slope_cm-1_per_GPa": 3.4, "kinetic_energy_and_motion": "O 87%; stretches Se–O"}, {"frequency_cm-1": 895, "symmetry": "B2g", "allowed_in": "Raman", "gruneisen_parameter": 0.23, "slope_cm-1_per_GPa": 3.0, "kinetic_energy_and_motion": "O 84%, Se 16%; stretches Se–O"}], "bulk_modulus_GPa": 69, "percent_change_of_axes_for_1_percent_of_volume": {"a": 0.28, "b": 0.21, "c": 0.51}}, "structure": {"cell": {"a": 6.801, "b": 10.436, "c": 6.055}, "sites": [["Zn", "4c", 0, 0.0597, 0.25], ["Se", "8d", 0.1319, 0.3453, 0.0296], ["O", "4c", 0, 0.4309, 0.25], ["O", "8d", 0.1579, 0.0668, 0.5448], ["O", "8d", 0.1951, 0.2097, 0.1569]], "relaxed_in": "r²SCAN", "starting_structure": "a calculated one from the Materials Project"}, "ground_state": {"method": "r²SCAN", "program": "dft", "energy_above_hull_meV_per_atom": 0, "magnetic_order": "none"}, "notes_on_the_results": {"notes": ["A separate calculation of its harmonic spectrum, by frozen waves, found no imaginary mode at its own wavevectors."]}, "run_times": {"this_property": ["r²SCAN relaxation in a fixed cell, 6 runs (32 atoms, 90 k-points): from 19 s (1 step) to 48 s (6 steps) on 16 vCPUs (AMD EPYC), summing to 3.4 min.", "r²SCAN DFPT Γ-point phonons with their ground state, 3 runs (32 atoms, 24 k-points): 70 to 72 s each on 16 vCPUs (AMD EPYC), summing to 3.5 min.", "Together these used 1.8 vCPU-hours."]}}